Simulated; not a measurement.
{"formula": "La2Se3", "space_group": "Pnma", "property": "relaxed structure and formation energy", "method": {"name": "r²SCAN+rVV10", "program": "dft"}, "notes": ["A learned potential took the relaxation's first steps, and DFT finished it. No distortion of lower symmetry was looked for, except any that an order of spins or orbitals brings, so the crystal may be unstable against one.", "The hull is built from a list of measured and predicted phases of these elements, in the same method. Most of those were relaxed by a learned potential and then loosely by DFT, which in a few left the potential's cell as it was.", "A label such as La1 counts that element's sites, in the structure's order.", "The formation energy is relative to double hcp La and trigonal Se."], "caution": "Some of these results are doubtful; see the notes after them.", "values": {"formation_energy_eV_per_atom": -2.356, "energy_above_hull_meV_per_atom": 0, "cohesive_energy_eV_per_atom": 5.67, "band_gap_eV": 0.84, "gap_is_direct": true, "least_direct_gap_eV": 0.84, "density_g_per_cm3": 6.1, "volume_Å3_per_atom": 28.04, "magnetic_order": "none", "dimensions_of_bonding": 3, "is_polar": false, "nearest_neighbours_Å": {"La–Se": 3.0}, "neighbours": {"La1": "7 Se at 3.00 to 3.05 Å", "La2": "8 Se (5 at 3.10, 2 at 3.13 and 1 at 3.56 Å)", "Se1": "5 La (2 at 3.00, 1 at 3.03 and 2 at 3.13 Å)", "Se2": "5 La (2 at 3.05, 2 at 3.10 and 1 at 3.56 Å)", "Se3": "5 La (2 at 3.04 and 3 at 3.10 Å)"}, "lowest_mixture_of_other_formulas": [{"formula": "La39Se56", "space_group": "P1", "share_of_atoms": 0.84, "formation_energy_eV_per_atom": -2.324, "structure_is_from": "the Materials Project"}, {"formula": "La10Se19", "space_group": "P4_2/n", "share_of_atoms": 0.16, "formation_energy_eV_per_atom": -2.102, "structure_is_from": "the Materials Project"}], "energy_above_that_mixture_meV_per_atom": -68}, "measured": ["Measured on La2Se3 (I-43d): band gap 2.3 eV.", "Measured on La2Se3 (I-43d): cohesive energy 5.11 eV per atom (heats of formation).", "Measured on La2Se3 (I-43d): density 6.32 g/cm³.", "Measured on La2Se3 (cubic, I-43d): density 6.15 g/cm³ (theoretical density).", "Measured on La2Se3 (cubic, I-43d): formation enthalpy -933 kJ/mol (298 K).", "Measured on La2Se3 (cubic, I-43d): formation enthalpy -933 kJ/mol, or -1.934 eV/atom (298 K)."], "structure": {"cell": {"a": 11.632, "b": 4.265, "c": 11.305}, "sites": [["La", "4c", 0.0091, 0.25, 0.1862], ["La", "4c", 0.1917, 0.25, 0.5059], ["Se", "4c", 0.1213, 0.25, 0.9439], ["Se", "4c", 0.2709, 0.25, 0.2016], ["Se", "4c", 0.4526, 0.25, 0.8738]], "relaxed_in": "r²SCAN+rVV10", "before_relaxation": {"source": "a calculated one from the Alexandria database", "space_group": "Pnma", "cell": {"a": 11.672, "b": 4.285, "c": 11.367}, "sites": [["La", "4c", 0.0085, 0.25, 0.186], ["La", "4c", 0.1911, 0.25, 0.5059], ["Se", "4c", 0.1217, 0.25, 0.9438], ["Se", "4c", 0.2707, 0.25, 0.2005], ["Se", "4c", 0.4525, 0.25, 0.8734]]}}, "notes_on_the_results": {"notes": ["Through its 7 Se, La1 shares faces with 2 La, edges with 8 La, and corners with 6 La. Through its 8 Se, La2 shares faces with 4 La, edges with 6 La, and corners with 8 La.", "Learned potentials relaxed some other structures of this formula and put them higher, and DFT didn't calculate them, so one may still be lower. The nearest are in space groups I-42d and Fddd, and are estimated to lie about 15 and 115 meV per atom higher.", "The relaxed crystal is itself among the listed phases, one built by analogy with a form of Pm₂Se₃.", "No moments survive from a start with parallel spins.", "The band gap is direct, at Γ.", "At its size, the gap in r²SCAN+rVV10 is typically 20 to 40% too narrow, by our tests, and can be under half the real one."], "on_the_method": {"known_error": "On compounds with a large volume per atom in our tests, it missed measured formation enthalpies by 0.06 eV per atom and volumes by 1.7% on average. Its competing phases and elements may have used any of our builds. Put on one zero, their energies agreed within 0.13 meV per atom in nine of ten, but about one magnetic run in fifty ended in another state."}}, "run_times": {"relaxation_and_ground_state": ["The learned potential PET-MAD, first guess at the structure, which DFT may not use (20 atoms): 12 s on 4 vCPUs (AMD EPYC).", "r²SCAN+rVV10 single point (20 atoms, 20 k-points, spin-polarised): 33 s on 4 vCPUs (AMD EPYC).", "r²SCAN+rVV10 single point, 2 runs (20 atoms): 13 s (96 k-points) and 15 s (84 k-points) on 16 vCPUs (AMD EPYC).", "r²SCAN+rVV10 relaxation (20 atoms, 32 k-points, 5 steps): 18 s on 16 vCPUs (AMD EPYC).", "r²SCAN+rVV10 single point with band energies, 2 runs (20 atoms, 40 k-points): 11 s (bands at 4 k-points) and 26 s (bands at 65 k-points) on 16 vCPUs (AMD EPYC).", "Together these used 25 vCPU-minutes."]}}